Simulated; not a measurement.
{"formula": "Tl2AgGdI6", "space_group": "P-3", "property": "refractive index and optical absorption", "method": {"name": "r²SCAN+rVV10 by independent particles, moved to HSE06's gap, without excitons, local fields, phonons or spin–orbit coupling", "program": "dft", "known_error": "We have no test on magnets, and in our tests on 54 other crystals with direct gaps over 1.2 eV, it missed the refractive index measured below the gap by 3% on average."}, "notes": ["Spin–orbit coupling, which is left out, narrows the band gap by an estimated 0.19 eV, and may move the onsets by as much.", "The onsets share the error of HSE06's gap. In our tests on ten halides of Tl or Pb, HSE06 without spin–orbit coupling missed the measured gap by 0.3 eV on average, either way.", "Coordinates of k are in the reciprocal axes of the conventional cell.", "The remaining notes are on the crystal's structure and ground state.", "The gap of a halide in r²SCAN+rVV10 is typically 25 to 35% too narrow, by our tests.", "With spin–orbit coupling a gap in r²SCAN+rVV10 is usually too narrow, so it needn't be nearer the real one than the gap without.", "r²SCAN+rVV10 can choose the wrong magnetic order, or give one to a crystal that really has none."], "caution": "The crystal's structure or ground state is in some doubt; see the notes after the results.", "structure": {"cell": {"a": 8.153, "c": 6.976}, "sites": [["Tl", "2d", "1/3", "2/3", 0.3862], ["Ag", "1a", 0, 0, 0], ["Gd", "1b", 0, 0, 0.5], ["I", "6g", 0.0806, 0.3383, 0.753]], "relaxed_in": "r²SCAN+rVV10", "starting_structure": "a calculated one, made by putting other elements into a structure from the Materials Project or the Crystallography Open Database and relaxing it with the learned potential PET-OMat"}, "values": {"refractive_index_at_long_wavelengths": 2.16, "electronic_permittivity": 4.67, "refractive_index_at_589_nm": 2.25, "refractive_index_at_589_nm_by_polarisation": {"across c": 2.27, "along c": 2.22}, "birefringence_at_long_wavelengths": 0.041, "birefringence_at_589_nm": 0.053, "abbe_number": 17, "onset_of_direct_absorption_at_1_per_μm_eV": 3.59, "onset_above_band_gap_eV": 0.43, "onset_of_direct_absorption_at_10_per_μm_eV": 4.05, "direct_absorption_at_589_nm_per_μm": 0, "efficiency_of_an_ideal_solar_cell_0.5_μm_thick_by_direct_absorption_percent": 1.0}, "ground_state": {"method": "r²SCAN+rVV10", "program": "dft", "energy_above_hull_meV_per_atom": 28, "magnetic_order": "ferromagnetic", "kind_of_order_is_decided_in_this_method": false}, "notes_on_the_results": {"notes": ["Every transition is moved up by 1.15 eV, which makes the least direct gap 3.35 eV, as in HSE06. The band gap in HSE06 is 3.16 eV, and without phonons nothing is absorbed between the two.", "The transition across r²SCAN+rVV10's least direct gap, at a point near k = (0.14, 0.19, 0.39), is forbidden or nearly so: its Kane energy 2|p|²/m is under 0.01 eV. The first transition at that point whose mean Kane energy is 1 eV or more lies 1.01 eV higher.", "The polarisations' onsets lie close together: their spread, from where one reaches 1 per μm to where all do, is 0.06 eV.", "Up to 10 eV, the mean ε₂, smoothed by 0.1 eV, has a peak of 8.0 at 6.0 eV.", "Sunlight (AM1.5G) offers 1.2 mA/cm² above the band gap of 3.16 eV, of which a film 500 nm thick on a mirror, with no reflection at its front, absorbs 0.4 by direct transitions. With only the radiative loss of a perfect absorber with that gap, a film's efficiency would be 1.0%.", "In a magnet one shift for all transitions is crude, and those within an ion's own shell, which colour many such crystals, are missing. If p, d or f levels of Tl and I form a band edge, spin–orbit coupling mixes them, which can brighten a weak or forbidden transition, though not one that parity forbids. r²SCAN+rVV10 misplaces the f levels of Gd, so the transitions from or to them are unreliable.", "The remaining notes are on the crystal's structure and ground state.", "The crystal's relaxation began in space group C2 with 10 atoms in the primitive cell, and didn't keep that symmetry, though it ended within 0.03 Å of some that it had lacked.", "The magnetic order is undecided, since the lowest states are too close to rank with confidence. The spins lie 7.2 Å or more apart and hardly couple, so they would be paramagnetic at all but the lowest temperatures."]}, "run_times": {"this_property": ["HSE06 single point with band energies (10 atoms, 3×3×3 k-mesh, bands at 14 k-points, spin-polarised): 97 s on 16 vCPUs (AMD EPYC).", "r²SCAN+rVV10 single point with independent-particle optics (10 atoms, 120 k-points, 60-point k-mesh for the optics, 166 bands, k·p interpolation between the k-points, spin-polarised): 3.0 min on 16 vCPUs (Intel Xeon).", "r²SCAN+rVV10 single point with independent-particle optics (10 atoms, 120 k-points, 1 k-point for the optics, 35 empty bands, spin-polarised): 7.6 min on 16 vCPUs (Intel Xeon).", "Together these used 3.3 vCPU-hours."]}}